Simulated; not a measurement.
{"formula": "Ti2VMn5B2", "space_group": "P4/mbm", "property": "magnetic ground state among collinear orders", "method": {"name": "r²SCAN", "program": "dft", "known_error": "On metals of V to Ni other than oxides and halides in our tests, it told rightly whether a magnet has a net moment or is an antiferromagnet in 82 of 96, made strong magnets' net moments 14% too large on average, and gave moments to 13 of 22 that have no magnetic order. Its competing phases and elements may have used any of our builds. Put on one zero, their energies agreed within 0.13 meV per atom in nine of ten, but about one magnetic run in fifty ended in another state."}, "notes": ["The moments are spins alone, and a site's is that within a sphere whose radius is about 0.4 of its atom's shortest bond.", "A label such as Mn1 counts that element's sites, in the structure's order.", "Moments that are too large can reverse the polarisation's sign, as they do in iron.", "In our tests r²SCAN made most magnetic metals' net moments too large, a few by over half. A weak moment can be several times too large, and even a large one may not be real."], "caution": "Some of these results are doubtful; see the notes after them.", "structure": {"cell": {"a": 8.732, "c": 3.003}, "sites": [["Ti", "4g", 0.167, 0.667, 0], ["V", "2a", 0, 0, 0], ["Mn", "2c", 0, 0.5, 0.5], ["Mn", "8j", 0.0699, 0.2134, 0.5], ["B", "4g", 0.3771, 0.8771, 0]], "relaxed_in": "r²SCAN", "starting_structure": "a calculated one from the Alexandria database"}, "values": {"magnetic_order": "ferrimagnetic", "kind_of_order_is_decided_in_this_method": true, "net_moment_μB_per_formula_unit": 6.71, "magnetisation_T": 0.68, "site_moments_μB": {"Ti": -0.58, "V": -1.4, "Mn1": 0.67, "Mn2": 2.27, "B": -0.17}, "spin_polarisation_at_fermi_level_percent": -55, "list_of_orders": [{"order": "the ground state's order (spins opposed in all of the Mn2–V pairs at 2.47 Å, none of the Mn2–Mn2 pairs at 2.68 Å, none of the Mn1–Mn1 pairs at 3.00 Å and none of the Mn2–Mn2 pairs at 4.41 Å)", "energy_meV_per_magnetic_atom": 0}, {"order": "spins opposed in all of the Mn2–V pairs at 2.47 Å, all of the Mn2–Mn2 pairs at 2.68 Å and all at 4.41 Å (2.3 μB on only 4/5 of the Mn)", "energy_meV_per_magnetic_atom": 75}, {"order": "spins opposed in 3/4 of the Mn2–V pairs at 2.47 Å, half of the Mn2–Mn2 pairs at 2.68 Å, none of the Mn1–Mn1 pairs at 3.00 Å and 1/6 of the Mn2–Mn2 pairs at 4.41 Å (1.0 μB on V)", "energy_meV_per_magnetic_atom": 123}]}, "ground_state": {"method": "r²SCAN", "program": "dft", "energy_above_hull_meV_per_atom": 61}, "notes_on_the_results": {"notes": ["By their coarse meshes of k-points, the list's energies can be several meV off.", "The polarisation is averaged over about 0.1 eV, and is negative since it favours the minority spin.", "Spins are opposed in all of the Mn2–V pairs at 2.47 Å and in none of the Mn1–Mn2 pairs at 2.58 Å.", "This is the lowest state found from 63 collinear starts. The list's distances and energies, per V or Mn atom, are from rougher runs with fewer k-points, on the structure relaxed from parallel spins. Some spins of a parallel start turned over by themselves, so there is no relaxed parallel state to compare with. The list leaves out further states, from +132 up."]}}